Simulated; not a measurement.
{"formula": "Tl2Hg3S4", "space_group": "C2/c", "property": "electric field gradients and quadrupole couplings", "method": {"name": "r²SCAN+rVV10", "program": "dft", "known_error": "These runs use's own PAW data, which differ from the ground state's."}, "notes": ["The gradients are for atoms at rest. Vzz is the tensor's principal value of largest size. A coupling is the size of eQVzz/h, for the isotope's tabulated quadrupole moment Q (Stone, IAEA, INDC(NDS)-0833, 2021). A site's number counts its element's sites in the structure's order.", "Spin–orbit coupling is left out, which can move the gradients at and beside Tl and Hg. In our tests it moved some heavy elements' by next to nothing, and Bi's in Bi₂Se₃ by over half.", "The remaining notes are on the crystal's structure and ground state.", "The gap in r²SCAN+rVV10 is typically 20 to 30% too narrow, by our tests."], "caution": "Some of these results are doubtful; see the notes after them.", "structure": {"cell": {"a": 11.538, "b": 6.734, "c": 12.999, "beta": 114.91}, "sites": [["Tl", "8f", 0.1744, 0.0786, 0.0499], ["Hg", "4e", 0, 0.125, 0.25], ["Hg", "8f", 0.059, 0.3869, 0.6527], ["S", "8f", 0.0888, 0.3516, 0.4265], ["S", "8f", 0.1804, 0.1117, 0.7556]], "relaxed_in": "r²SCAN+rVV10", "starting_structure": "a measured one from the Crystallography Open Database"}, "values": {"sites": {"Tl": {"Vzz_1e21_V_per_m2": -11.3, "asymmetry": 0.95}, "Hg1": {"Vzz_1e21_V_per_m2": 4.6, "asymmetry": 0.82, "Vzz_axis": "at 76° to its shortest bond (to S)", "isotope": "201Hg", "quadrupole_coupling_size_MHz": 43.0, "highest_NQR_line_MHz": 23.8}, "Hg2": {"Vzz_1e21_V_per_m2": -64.5, "asymmetry": 0.12, "Vzz_axis": "towards a neighbouring S", "isotope": "201Hg", "quadrupole_coupling_size_MHz": 604, "highest_NQR_line_MHz": 303}, "S1": {"Vzz_1e21_V_per_m2": -9.97, "asymmetry": 0.95, "isotope": "33S", "quadrupole_coupling_size_MHz": 16.7, "highest_NQR_line_MHz": 9.55}, "S2": {"Vzz_1e21_V_per_m2": 9.66, "asymmetry": 0.79, "isotope": "33S", "quadrupole_coupling_size_MHz": 16.2, "highest_NQR_line_MHz": 8.91}}}, "ground_state": {"method": "r²SCAN+rVV10", "program": "dft", "energy_above_hull_meV_per_atom": 0, "magnetic_order": "none"}, "notes_on_the_results": {"notes": ["We haven't compared a gradient at Tl, Hg1 and Hg2 with measurement, so the known error doesn't cover it.", "Where the asymmetry is near 1, Vzz's sign and axis say little."]}, "run_times": {"this_property": ["r²SCAN+rVV10 single point with electric field gradients (18 atoms, 96 k-points): 26 s on 4 vCPUs (Intel Xeon)."]}}